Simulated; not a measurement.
{"formula": "CaTi(PO4)2", "space_group": "C2/m", "property": "band gap under pressure", "method": {"name": "r²SCAN, from cells of slightly less and more volume with the shape and atoms relaxed, at 0 K", "program": "dft", "known_error": "In our tests of r²SCAN on nine mostly stiff crystals without moments, the gap's dE/d ln V was on average 1.0 eV from the measured one and its dE/dP 7 meV per GPa, though a soft crystal's error per GPa can be many times that."}, "notes": ["The remaining notes are on the crystal's structure and ground state.", "The gap in r²SCAN is typically 20 to 30% too narrow, by our tests."], "structure": {"cell": {"a": 7.987, "b": 5.233, "c": 6.999, "beta": 91.61}, "sites": [["Ca", "2a", 0, 0, 0], ["Ti", "2c", 0, 0, 0.5], ["P", "4i", 0.3604, 0, 0.7278], ["O", "4i", 0.2309, 0, 0.5612], ["O", "4i", 0.2866, 0, 0.9223], ["O", "8j", 0.0287, 0.2578, 0.2961]], "relaxed_in": "r²SCAN", "starting_structure": "a calculated one, made by putting other elements into a structure from the Materials Project or the Crystallography Open Database and relaxing it with the learned potential PET-OMat"}, "values": {"gap_slope_with_pressure_meV_per_GPa": 16.8, "gap_slope_with_log_volume_eV": -1.19, "least_direct_gap_slope_with_log_volume_eV": -1.19, "hydrostatic_bulk_modulus_GPa": 70.8}, "ground_state": {"method": "r²SCAN", "program": "dft", "energy_above_hull_meV_per_atom": 9, "band_gap_eV": 2.77, "magnetic_order": "none"}, "notes_on_the_results": {"notes": ["With 2% less and more volume (steps of 0.02 in ln V), and the shape and atoms relaxed, the pressure changes by +1.48 and −1.36 GPa, which is a bulk modulus of 70.8 GPa. Each 1% of volume changes a by 0.45%, b by 0.10% and c by 0.44%, and the angles too.", "The r²SCAN gap changes by +25 meV when squeezed and by −22 meV when stretched, so dE/d ln V is −1.19 eV and dE/dP is 16.8 meV per GPa.", "The gap stays direct, so the least direct gap has nearly the same slope."]}, "run_times": {"this_property": ["r²SCAN relaxation in a fixed cell, 7 runs (12 atoms, 288 k-points): from 9 s (2 steps) to 17 s (6 steps) on 16 vCPUs (AMD EPYC), summing to 87 s.", "r²SCAN single point with band energies, 3 runs (12 atoms, 60 k-points): from 14 s (bands at 42 k-points) to 16 s (bands at 78 k-points) on 4 vCPUs (AMD EPYC), summing to 45 s.", "Together these used 26 vCPU-minutes."]}}